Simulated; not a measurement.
{"material": "amorphous Si₂N₂O", "defect": "P in place of O", "method": "These results are calculated by density functional theory, in the hybrid HSE06 unless a key names another functional. The film is modelled by 6 periodic cells, with no surface, which were chosen from 32 for a low energy, a wide gap and few dangling bonds. First the learned potential PET-MAD-S 1.6 quenched 1 from the melt at about 60 K/ps, with springs to keep hot anions from pairing; learned NEP potentials quenched 5 from the melt at about 4 K/ps and a chosen density, with springs against gas molecules, and the learned PET-MAD-S 1.6 annealed those. r²SCAN then aged each by keeping whichever of over 100 local disturbances lowered it, and r²SCAN+rVV10 relaxed it to zero stress. Plain r²SCAN then relaxed its atoms once more. Each site is a random O atom of a cell. The film only relaxes about the defect, and isn't melted or annealed with it, so an impurity that was there during growth may be bonded otherwise. Our plane-wave PAW DFT code relaxed each charge at fixed volume and spin, first in r²SCAN (500 eV) from distorted starts and from the neighbouring charges' structures, and then in HSE06 (450 eV) from the best of those, at the k-point (¼, ¼, ¼), with Γ too for the band edges. Spin–orbit coupling and zero-point motion are left out. Charged cells have Kumagai and Oba's correction, and vertical levels that of Gake et al., both in our own code, with the film's dielectric constants from perturbation theory in r²SCAN, at Γ in one to three of its cells.", "known_error": "In our tests, mostly on vacancies, H and main-group guests in oxides and nitrides, a site's thermodynamic level in HSE06 moved by 0.05 eV in VASP at the same structures (root mean square), by 0.2 in a cell four times as large, and by 0.2 with 60% more starts, which moved a mean of six sites by 0.1. Most hardly moved, and a few by 1 eV or more. Those starts moved HSE06's vertical levels by 0.4 eV, and formation energies in both HSE06 and r²SCAN by 0.2, apart from two sites in Si₃N₄. Where we compared them, HSE06's gaps of such cells lay from about 1.5 eV under measured ones (SiO₂ and AlN) to about 1 over (Nb₂O₅), so whether a level near an edge is in a real film's gap isn't settled.", "check_against_measurements": "We found no measured level of an identified defect in an amorphous nitride. In HSE06, eleven vertical levels in amorphous oxides were 0.9 eV from measured absorption, photoemission and detrapping energies (root mean square), which misses our bar of 0.6, though an absorption also has the attraction that these leave out. The error in a change was 1.2 eV, against 2.1 for predicting none. HSE06's thermodynamic levels in two silicate glasses failed against redox potentials in melts: under 80% of pairs were in order, and changes were worse than predicting none. A melt compensates each charge and these cells don't, and the errors follow the defect's charge, by about 1 eV for each unit.", "definitions": "A level is the Fermi level at which two relaxed charges are equal in energy, whatever barrier lies between them. A vertical level keeps the atoms of its first charge, and has no attraction between electron and hole. Each method's edges are its own highest filled and lowest empty levels of the same cell with nothing added. They can be tail states, and they and the film's own traps can lie on the miscoordinated atoms that a fast quench leaves. U is the level at which a charge gains an electron less that at which it loses one. It is given only at sites where every carrier is on or beside the defect, so its mean needn't be the difference of the mean levels. A carrier counts as spread if under about half of it lies in a sphere of 15 atoms' volume. So small a cell can't hold a shallow, hydrogen-like state. A state with no unpaired electron is spin-restricted. Each method has its own state of each charge, which is the lowest that it found, except that one with a spread carrier has to be 0.7 eV lower to count, and one with a carrier trapped elsewhere 0.5 eV. Charges that weren't tried can be lower, as the film itself can trap further carriers. A bond is any contact within 0.45 Å of the covalent radii's sum that no third atom bridges at over 80°. Formation energies have the Fermi level at the method's own valence edge, and exchange atoms with black P and O₂ molecules. They leave out what the glass itself gained, where undoing the defect shows a gain. An atom's spin or share is that in its Voronoi cell.", "charges_tried": ["+1", "0", "−1"], "site": "5 of 6", "place_angstrom": [6.67, 9.06, 0.22], "bonds_of_the_O_that_was_there_in_r2scan": "Si at 1.62, Si at 1.63 Å", "the_host_cells_atoms_by_number_of_bonds_in_r2scan": {"N": {"2": 1, "3": 41, "4": 2}, "O": {"2": 22}, "Si": {"4": 43, "5": 1}}, "structure_before_relaxing_made_from_the_r2scan_host": {"lattice_angstrom": [[11.337, 0.254, -0.166], [0.25, 10.984, -0.148], [-0.163, -0.148, 10.613]], "positions_angstrom": {"N1": [8.77, 9.13, 2.86], "N2": [8.17, 6.69, 4.06], "N3": [2.21, 6.44, 2.21], "N4": [10.74, 3.15, 1.56], "N5": [10.92, 9.67, 0.27], "N6": [0.51, 2.91, 10.1], "N7": [9.17, 7.46, 9.51], "N8": [11.46, 5.09, 3.51], "N9": [9.17, 4.62, 10.14], "N10": [5.64, 9.97, 2.73], "N11": [2.77, 4.83, 10.33], "N12": [8.68, 7.69, 6.68], "N13": [3.48, 1.18, 2.65], "N14": [6.34, 8.63, 5.38], "N15": [10.79, 10.63, 2.88], "N16": [7.32, 0.22, 6.13], "N17": [9.13, 4.55, 5.44], "N18": [8.39, 0.29, 0.86], "N19": [7.36, 4.24, 8.06], "N20": [2.13, 9.41, 2.17], "N21": [6.39, 2.25, 1.66], "N22": [6.63, 4.73, 0.22], "N23": [3.69, 10.61, 0.24], "N24": [2.83, 3.4, 8.26], "N25": [6.66, 5.74, 5.85], "N26": [4.66, 9.15, 8.93], "N27": [-0.02, 8.02, 7.86], "N28": [7.24, 9.33, 8.19], "N29": [7.6, 2.59, 5.81], "N30": [10.2, 1.32, 5.37], "N31": [10.31, 1.21, 9.96], "N32": [4.44, 4.2, 2.03], "N33": [9.78, 2.94, 7.61], "N34": [3.45, 2.3, 0.21], "N35": [5.73, 0.41, 10.11], "N36": [-0.3, 5.66, 1.09], "N37": [4.19, 8.08, 0.94], "N38": [4.15, 10.43, 4.59], "N39": [1.0, 0.55, 1.45], "N40": [5.65, 1.64, 4.31], "N41": [7.08, 4.03, 3.27], "N42": [8.21, 1.09, 3.54], "N43": [3.41, 0.74, 8.56], "N44": [2.04, 3.66, 2.07], "O45": [8.64, 6.83, 1.38], "O46": [0.62, 1.98, 3.82], "O47": [2.84, 9.79, 6.75], "O48": [6.75, 6.8, 8.35], "O49": [4.02, 7.91, 3.65], "O50": [5.06, 2.29, 6.97], "O51": [0.52, 1.46, 7.72], "O52": [2.27, 8.54, 9.3], "O53": [2.73, 1.44, 6.12], "O54": [5.36, 10.58, 6.89], "O55": [0.43, 7.13, 10.02], "O56": [11.25, 7.84, 2.88], "O57": [0.29, 3.57, 5.98], "O58": [11.05, 6.5, 5.73], "O59": [10.46, 8.98, 5.14], "O60": [1.41, 10.69, 4.75], "O61": [4.72, 5.31, 7.98], "O62": [9.66, 9.9, 8.8], "O63": [2.25, 6.2, 8.05], "O64": [7.69, 2.3, 9.94], "O65": [6.42, 7.59, 2.35], "Si66": [3.5, 2.73, 1.89], "Si67": [10.39, 7.86, 6.36], "Si68": [8.01, 7.57, 2.63], "Si69": [0.58, 3.35, 2.93], "Si70": [7.11, 1.43, 0.35], "Si71": [10.76, 5.04, 5.11], "Si72": [2.3, 3.22, 9.9], "Si73": [8.93, 10.81, 2.35], "Si74": [6.29, 5.47, 7.53], "Si75": [9.74, 10.73, 10.17], "Si76": [7.59, 3.95, 9.79], "Si77": [2.58, -0.01, 1.77], "Si78": [4.69, 0.44, 3.59], "Si79": [3.08, 7.94, 2.29], "Si80": [6.16, 4.05, 1.64], "Si81": [10.33, 8.99, 3.55], "Si82": [6.17, 1.63, 5.98], "Si83": [8.44, 3.68, 6.85], "Si84": [0.15, 1.75, 0.7], "Si85": [1.32, 7.36, 8.69], "Si86": [10.75, 4.36, 0.34], "Si87": [8.49, 1.17, 5.27], "Si88": [0.49, 6.15, 2.53], "Si89": [9.52, 6.41, 0.11], "Si90": [6.78, 9.85, 6.6], "Si91": [10.94, 2.48, 6.42], "Si92": [6.19, 9.74, 9.46], "Si93": [2.82, 10.85, 5.51], "Si94": [10.83, 2.22, 8.73], "Si95": [7.42, 7.27, 5.51], "Si96": [6.92, 2.29, 3.3], "Si97": [4.01, 0.77, 10.15], "Si98": [7.69, 5.04, 4.53], "Si99": [-0.05, 0.58, 4.32], "Si100": [3.54, 8.89, 10.19], "Si101": [3.5, 2.04, 7.45], "Si102": [8.02, 7.8, 8.29], "Si103": [5.09, 9.05, 4.19], "Si104": [0.59, 9.96, 1.65], "Si105": [10.56, 8.5, 9.36], "Si106": [3.0, 5.06, 1.48], "Si107": [4.04, 10.19, 7.76], "Si108": [3.27, 5.05, 8.63], "Si109": [5.71, 8.76, 1.49], "P110": [6.67, 9.06, 0.22]}}, "gap_in_hse06_ev": 4.71, "gap_in_r2scan_ev": 3.81, "levels": [{"charges": "+1/0", "above_valence_edge_in_hse06_ev": 1.23, "below_conduction_edge_in_hse06_ev": 3.48, "above_valence_edge_in_r2scan_ev": 0.5}, {"charges": "0/−1", "above_valence_edge_in_hse06_ev": 2.14, "below_conduction_edge_in_hse06_ev": 2.57, "above_valence_edge_in_r2scan_ev": 1.58}], "vertical_levels": [{"from_charge": "+1", "to_charge": "0", "above_valence_edge_in_hse06_ev": 3.37, "below_conduction_edge_in_hse06_ev": 1.35}, {"from_charge": "0", "to_charge": "+1", "above_valence_edge_in_hse06_ev": -0.32, "below_conduction_edge_in_hse06_ev": 5.04, "notes_on_hse06": ["Here it lies within the valence band."]}, {"from_charge": "0", "to_charge": "−1", "above_valence_edge_in_hse06_ev": 3.01, "below_conduction_edge_in_hse06_ev": 1.7}, {"from_charge": "−1", "to_charge": "0", "above_valence_edge_in_hse06_ev": 1.3, "below_conduction_edge_in_hse06_ev": 3.41}], "u_by_charge_in_hse06_ev": {"0": 0.91}, "states_in_hse06": [{"charge": "+1", "unpaired_electrons": 0, "carriers": "on or beside the defect", "lowest_of_the_charges_tried_at_fermi_levels": "below 1.23 eV", "formation_energy_in_r2scan_ev": 6.93, "correction_included_in_hse06_ev": 0.35, "bonds_of_the_added_P": "N at 1.91, Si at 2.18, Si at 2.25 Å", "new_bonds_between_anions": ["N18–P110 at 1.91 Å"], "other_minima": [{"uncorrected_energy_over_this_in_hse06_ev": 0.87, "unpaired_electrons": 2, "carriers": "some trapped elsewhere in the film"}], "unpaired_electrons_tried_in_either_method": [0, 2], "starts": {"HSE06": 2, "r²SCAN": 11}, "largest_force_ev_per_angstrom": 0.031, "relaxed_positions_of_atoms_that_moved_over_0.15_angstrom": {"N18": [8.15, 0.05, 0.84], "N28": [7.31, 9.37, 8.0], "N35": [5.7, 0.55, 9.96], "Si92": [6.28, 9.91, 9.22], "Si109": [5.76, 8.89, 1.61], "P110": [7.56, 9.35, 0.33]}}, {"charge": "0", "unpaired_electrons": 1, "carriers": "on or beside the defect", "lowest_of_the_charges_tried_at_fermi_levels": "above 1.23 eV and below 2.14 eV", "formation_energy_in_r2scan_ev": 7.44, "bonds_of_the_added_P": "Si at 2.12, Si at 2.14 Å", "atoms_with_most_spin": [{"atom": "P110", "spin": 0.69}], "unpaired_electrons_tried_in_either_method": [1], "starts": {"HSE06": 1, "r²SCAN": 13}, "largest_force_ev_per_angstrom": 0.025, "relaxed_positions_of_atoms_that_moved_over_0.15_angstrom": {"N28": [7.28, 9.36, 8.02], "O65": [6.36, 7.56, 2.54], "Si92": [6.26, 9.83, 9.3], "P110": [7.35, 8.94, 0.28]}}, {"charge": "−1", "unpaired_electrons": 0, "lowest_of_the_charges_tried_at_fermi_levels": "above 2.14 eV", "formation_energy_in_r2scan_ev": 9.02, "correction_included_in_hse06_ev": 0.16, "bonds_of_the_added_P": "Si at 2.07, Si at 2.07 Å", "unpaired_electrons_tried_in_either_method": [0], "starts": {"HSE06": 2, "r²SCAN": 8}, "largest_force_ev_per_angstrom": 0.029, "relaxed_positions_of_atoms_that_moved_over_0.15_angstrom": {"N28": [7.27, 9.38, 8.05], "O45": [8.69, 6.72, 1.49], "O65": [6.34, 7.57, 2.6], "P110": [7.31, 8.74, 0.22]}}]}